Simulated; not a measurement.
{"formula": "Ag8GaAl2", "space_group": "C2/m", "property": "orbital make-up of the electronic states", "method": {"name": "r²SCAN, with Löwdin's projections of the states", "program": "our DFT code", "known_error": "In our tests on 61 crystals, our DFT code and VASP agreed within 0.05 eV on a centre and 1 point on a share nine times in ten, but another choice of orbitals often changes a share by 10 to 60% of itself, and typically moves a centre by 0.1 eV, or by 0.3 for an early metal's d and 0.7 for a metal's p."}, "notes": ["Our DFT code projects the states on free atoms' orbitals, made orthogonal by Löwdin's method, and our own script averages over energy, so counts and shares are approximate.", "A shell's centre is the mean energy of the middle 80% of its filled states, over all its element's atoms, and its marks are the means around their 10% and 90% points. Its count includes its share of the bonds, so a formally empty shell has one too.", "Energies are from the Fermi level, and states are counted down to −12 eV, or −17 for Ga 4s, Ga 4p and Al 3p. A shell may have gaps between its marks, so its centre is a mean and needn't be a level. Weight in a distant band can pull a mark far out, and the centre too.", "Densities of states are of both spins, and are converged to about 5%, except beside narrow peaks and in dips. Those at the Fermi level are averaged over about 0.1 eV, so beside a steep edge they take in its tail.", "The rest of the states lies in shells that aren't named, such as most elements' outer s, or in no orbital, as between the atoms. Most metals' empty p shells aren't projected on, so their neighbours' counts and shares take in part of that weight."], "values": {"filled_shells": {"Ag 4d": {"electrons_per_atom": 9.8, "centre_eV": -5.32, "lower_mark_eV": -6.6, "upper_mark_eV": -4.0}, "Ga 4s": {"electrons_per_atom": 1.5, "centre_eV": -6.43, "lower_mark_eV": -8.8, "upper_mark_eV": -1.4}, "Ga 4p": {"electrons_per_atom": 2.6, "centre_eV": -3.33, "lower_mark_eV": -6.7, "upper_mark_eV": -0.5}, "Al 3p": {"electrons_per_atom": 2.6, "centre_eV": -3.71, "lower_mark_eV": -7.2, "upper_mark_eV": -0.6}}, "states_at_the_fermi_level_per_eV_per_atom": 0.27, "mean_states_per_eV_per_atom_in_ranges_from_the_fermi_level": {"−1.5 to 0 eV": 0.28, "−0.3 to 0 eV": 0.26, "0 to 0.3 eV": 0.27, "0 to 1.5 eV": 0.26}, "shares_at_the_fermi_level_percent": {"Al 3p": 30, "Ga 4p": 20, "Ag 4d": 14, "Ga 4s": 3, "the rest": 32}, "states_at_the_fermi_level_per_eV_per_atom_of_its_element": {"Ag 4d": 0.053, "Ga 4s": 0.083, "Ga 4p": 0.6, "Al 3p": 0.45}}, "structure": {"cell": {"a": 14.437, "b": 4.135, "c": 6.398, "beta": 105.91}, "sites": [["Ag", "4i", 0.0965, 0, 0.4564], ["Ag", "4i", 0.1796, 0, 0.92], ["Ag", "4i", 0.3556, 0, 0.7978], ["Ag", "4i", 0.4546, 0, 0.2671], ["Ga", "2a", 0, 0, 0], ["Al", "4i", 0.2776, 0, 0.3573]], "relaxed_in": "r²SCAN", "starting_structure": "a calculated one from the Alexandria database"}, "ground_state": {"method": "r²SCAN", "program": "our DFT code", "energy_above_hull_meV_per_atom": 38, "magnetic_order": "none"}, "notes_on_the_results": {"notes": ["Within 1.5 eV of the Fermi level the density of states, per eV and atom and averaged over about 0.1 eV, is highest (0.30) at −1.00 eV. Within 1.5 eV of the Fermi level it is lowest (0.24) at +0.90 eV."]}, "run_times": {"this_property": ["Our DFT code, r²SCAN single point with density of states (11 atoms, 486 k-points, 3,179-point k-mesh for the density of states): 71 s on 16 vCPUs (AMD EPYC)."]}}